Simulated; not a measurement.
{"formula": "Na2PaSe3", "space_group": "C2/m", "property": "relaxed structure and formation energy", "method": {"name": "r²SCAN+rVV10", "program": "dft", "known_error": "On compounds of Pa to Cm in our tests, with or without rVV10, it missed over 50 measured formation enthalpies by 0.07 to 0.08 eV per atom and 147 volumes by 2.2% on average. Its competing phases and elements may have used any of our builds. Put on one zero, their energies agreed within 0.13 meV per atom in nine of ten, but about one magnetic run in fifty ended in another state."}, "notes": ["A learned potential took the relaxation's first steps, and DFT finished it. No distortion of lower symmetry was looked for, except any that an order of spins or orbitals brings, so the crystal may be unstable against one.", "The values with spin–orbit coupling rest on a further run, with no atom moved and the spins started along c. All the others leave it out. With Pa to Cm we haven't tested the coupling's effect on the formation energy against measurement, and it can differ much between functionals and between programs.", "The hull is built from a list of measured and predicted phases of these elements, in the same method. Most of those were relaxed by a learned potential and then loosely by DFT, which in a few left the potential's cell as it was.", "In our tests the cohesive energies of Th to Cm missed by up to 1 eV per atom.", "A label such as Na1 counts that element's sites, in the structure's order.", "The formation energy is relative to bcc Na, tetragonal Pa and trigonal Se.", "Our list of phases has no other structure of this formula, so none was compared.", "Few compounds of Pa have been made, so a missing competing phase is likelier than usual.", "A partly filled 5f shell has several states in r²SCAN, and a calculation can end in one that is up to 0.1 eV per atom above the lowest, with another gap and another ranking of the magnetic orders.", "The moments on protactinium are the spins alone, without the orbital moment, which opposes the spin and is usually as large or larger. The real moments on protactinium, and their order, may be quite different, or they may vanish.", "Protactinium has no stable isotope, so this crystal is radioactive.", "With spin–orbit coupling a gap in r²SCAN+rVV10 is usually too narrow, so it needn't be nearer the real one than the gap without.", "r²SCAN+rVV10 can choose the wrong magnetic order, or give one to a crystal that really has none."], "values": {"formation_energy_eV_per_atom": -1.581, "energy_above_hull_meV_per_atom": 0, "cohesive_energy_eV_per_atom": 4.45, "band_gap_eV": 0.88, "gap_is_direct": true, "least_direct_gap_eV": 0.88, "density_g_per_cm3": 5.43, "volume_Å3_per_atom": 26.18, "magnetic_order": "antiferromagnetic", "kind_of_order_is_decided_in_this_method": true, "net_moment_μB_per_formula_unit": 0.0, "formation_energy_with_spin_orbit_eV_per_atom": -1.579, "band_gap_with_spin_orbit_eV": 0.68, "dimensions_of_bonding": 3, "is_polar": false, "nearest_neighbours_Å": {"Pa–Se": 2.86, "Na–Se": 2.93}, "neighbours": {"Na1": "6 Se (2 at 2.93 and 4 at 3.07 Å) [NaSe₆ octahedron, angles 86 to 94°]", "Na2": "6 Se at 3.02 Å [NaSe₆ octahedron, angles 86 to 94°]", "Na3": "6 Se (2 at 2.98, 2 at 3.02 and 2 at 3.08 Å) [NaSe₆ octahedron, angles 85 to 95°]", "Pa": "6 Se (2 at 2.86, 2 at 2.87 and 2 at 2.88 Å) [PaSe₆ octahedron, angles 86 to 92°]", "Se1": "2 Pa at 2.88 Å and 4 Na (1 at 2.93 and 3 at 3.02 Å)", "Se2": "2 Pa at 2.86 and 2.87 Å and 4 Na at 2.98 to 3.08 Å"}, "lowest_mixture_of_other_formulas": [{"formula": "Na3PaSe4", "space_group": "P2/c", "share_of_atoms": 0.889, "formation_energy_eV_per_atom": -1.528, "structure_is_by_analogy": true}, {"formula": "PaSe", "space_group": "C2/m", "share_of_atoms": 0.111, "formation_energy_eV_per_atom": -1.358, "structure_is_by_analogy": true}], "energy_above_that_mixture_meV_per_atom": -72}, "structure": {"cell": {"a": 7.296, "b": 12.63, "c": 7.243, "beta": 109.69}, "sites": [["Na", "2a", 0, 0, 0], ["Na", "2d", 0, 0.5, 0.5], ["Na", "4g", 0, 0.339, 0], ["Pa", "4h", 0, 0.1673, 0.5], ["Se", "4i", 0.2297, 0, 0.7371], ["Se", "8j", 0.246, 0.1748, 0.264]], "relaxed_in": "r²SCAN+rVV10", "before_relaxation": {"source": "a calculated one from the Open Quantum Materials Database", "space_group": "C2/m", "cell": {"a": 7.278, "b": 12.598, "c": 7.339, "beta": 109.39}, "sites": [["Na", "2a", 0, 0, 0], ["Na", "2d", 0, 0.5, 0.5], ["Na", "4g", 0, 0.3392, 0], ["Pa", "4h", 0, 0.167, 0.5], ["Se", "4i", 0.2276, 0, 0.7351], ["Se", "8j", 0.2457, 0.1758, 0.2666]]}}, "notes_on_the_results": {"notes": ["Through their 6 Se, Na1 and Na3 each share edges with 8 Na and 4 Pa, and corners with 2 Na (Na–Se–Na 175°) and 4 Pa. Through its 6 Se, Na2 shares edges with 6 Na and 6 Pa, and corners with 6 Na (Na–Se–Na 175°). Through its 6 Se, Pa shares edges with 9 Na and 3 Pa, and corners with 6 Na.", "The relaxed crystal is itself among the listed phases, one from OQMD.", "The band gap is direct, at the zone-boundary point k = (0, 1, 0). The conduction bands are as low at the zone-boundary point k = (0.5, 0.5, −0.5), to within 0.01 eV. r²SCAN puts the filled 5f levels of protactinium too high and the empty ones too low, so the real gap may be much wider than r²SCAN's. Here k is in the reciprocal axes of the conventional cell."]}, "run_times": {"relaxation_and_ground_state": ["The learned potential PET-MAD, first guess at the structure, which DFT may not use (12 atoms): 10 s on 4 vCPUs (Intel Xeon).", "r²SCAN+rVV10 single point, 2 runs (12 atoms): 14 s (4×4×4 k-mesh, light settings) and 51 s (32 k-points, spin-polarised) on 4 vCPUs (Intel Xeon).", "r²SCAN+rVV10 single point, 15 runs (spin-polarised): from 9 s (12 atoms, 4×4×4 k-mesh, light settings) to 48 s (12 atoms, 135 k-points) on 16 vCPUs (Intel Xeon), summing to 6.5 min.", "r²SCAN+rVV10 relaxation, 2 runs (12 atoms, spin-polarised): 44 s (4×4×4 k-mesh, 5 steps) and 68 s (135 k-points, 6 steps) on 16 vCPUs (Intel Xeon).", "r²SCAN+rVV10 single point with band energies, 4 runs (12 atoms, spin-polarised): from 18 s (36 k-points, bands at 11 k-points) to 1.9 min (5×5×5 k-mesh, bands at 131 k-points) on 16 vCPUs (Intel Xeon), summing to 3.9 min.", "r²SCAN+rVV10+SOC single point with band energies, 2 runs (12 atoms, 36 k-points): 44 s (with a search for the band edges over many further k-points) and 59 s (bands at 11 k-points) on 16 vCPUs (Intel Xeon).", "Together these used 3.8 vCPU-hours."]}}